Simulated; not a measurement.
{"fragment": "SiHN(C(CH3)(NCH3))(CH3)", "formula": "SiC4H10N2", "face": "CoSi(100)", "about": "Part of a network of reactions for the thermal atomic layer deposition of CoSi on itself. The slab was cut from the crystal at rev-vdW-DF2's lattice (a = 4.419 Å), and is 7.5 Å thick, with its lowest 50% of atoms held and Co and Si outermost. In rev-vdW-DF2 it had the lowest surface energy, by only 1 to 3%, of 29 endings of 6 low-index faces that aren't polar, each in its smallest cell, at chemical potentials midway between those of the film's equilibria with its two neighbouring solids. In rev-vdW-DF2's tests of this slab with Cl, CO and an adatom, a finer k-mesh than the energies' moved an energy of adsorption by up to 0.008 eV (0.5%), a wider cell (where the site was the same) by 0.005 eV (0.3%), and more held layers by 0.01 eV (0.7%), where the percentages are of those energies' mean size. The clean slab has no moment in rev-vdW-DF2, but r²SCAN+rVV10 has a magnetic state that is 20 meV an atom lower, which isn't used.", "method": "Plane-wave PAW DFT. rev-vdW-DF2 made the structures and vibrations, from starts that learned potentials proposed, and r²SCAN+rVV10, optB88-vdW and RPBE are single points on those structures. optB88-vdW is close kin to rev-vdW-DF2, so their agreement shows little, and RPBE has no dispersion, so it binds large fragments too weakly. A star marks what is adsorbed. Each fragment is alone in its cell on a clean face, where a film that grows is crowded and rough. Energies are electronic, with no zero-point energy unless they say so. The slab is Co48Si48, with its lowest 48 atoms held, in a cell of 1.17 nm² by 25 Å, with a dipole correction. Its k-mesh is 2×2 shifted for structures and 3×3 for energies, which are extrapolated from a Gaussian smearing of 0.2 eV. Each energy had a search for lower electronic states. rev-vdW-DF2's also tested for a magnet, and the other methods have spin only where it found one. Free molecules and solids were relaxed in rev-vdW-DF2 too, in cells and meshes of their own, and each method has one cutoff for them and the slab. Atoms count as bonded within 1.22 times the sum of their covalent radii plus 0.1 Å, and hollows of different stacking aren't told apart. Wavenumbers are with the slab held still, so by the reduced mass the stretch of a bond to one of its atoms is too low, by up to about half where that atom is much the lighter.", "search": "The learned potential PET-MAD relaxed 112 starts, which were made by docking it at random sites. It then tried 96 changes to the lowest. Another learned potential relaxed 144 more starts. DFT relaxed 5 of the proposed structures.", "known_errors": ["Against 9 binding energies of H, O and small molecules on Ru, Rh and Ir, derived from measurements, the mean absolute error was 0.33 eV (29% of the mean size) in rev-vdW-DF2, 0.49 (43%) in r²SCAN+rVV10, 0.33 (29%) in optB88-vdW and 0.29 (25%) in RPBE. In rev-vdW-DF2, all of them were too strong. RPBE's error is mostly that of NH₃ and two alkanes, which it binds too weakly or not at all. In rev-vdW-DF2, 7 differences between them of over 0.2 eV (0.61 on average) were 25% off, and 100% had the right sign. So rev-vdW-DF2 missed our pass mark (0.2 eV and 25%, with differences under 50% off and 85% right in sign). Trends between faces are barely tested. No measured case had a halogen, a precursor or a large ligand, or was on Mo or a compound.", "A random 75 early fragments were searched again, about three times as hard and from another seed. In rev-vdW-DF2 that found a state over 0.1 eV lower (3% of a mean formation energy) in 6 of them, by at most 0.8 eV. The larger ones among them had had about 50 to 65 starts on PET-MAD, where later ones have 112."], "first_starts_that_became_something_else_on_PET-MAD": {"[CH3][N]1[SiH]2[N]([CH3])[C]12[CH3]*": 8, "Me-amd* + H* + Si*": 2, "cyclo[C(CH3)N(CH3)SiHN(CH3)]*": 1, "[CH3][N]1[Si]2[N]([CH3])[C]12[CH3]* + H*": 1, "others": 1}, "formation_energy_eV": {"reaction": "4 CH4(g) + 2 NH3(g) + SiH4(g) → SiHN(C(CH3)(NCH3))(CH3)* + 8 H2(g)", "rev-vdW-DF2": 2.14, "r²SCAN+rVV10": 2.48, "optB88-vdW": 2.19, "RPBE": 4.62, "range": "2.48 eV, 87% of their mean size (0.34 eV without RPBE)", "signs": "agree"}, "in_rev-vdW-DF2": {"bonded": "N to 1 Co; N to 1 Si; Si to 2 Co and 2 Si", "bonds_to_the_slab_Å": {"N5–Co(s)": [1.96], "N11–Si(s)": [1.99], "Si16–Co(s)": [2.15, 2.33], "Si16–Si(s)": [2.5, 2.73]}, "own_bonds_Å": {"C1–N5": 1.47, "N5–C6": 1.3, "C6–C7": 1.5, "C6–N11": 1.42, "N11–C12": 1.48, "N11–Si16": 2.02, "Si16–H17": 1.51}, "bader_charge_e": -0.11, "bader_charges_e": {"C1": 0.3, "N5": -1.1, "C6": 0.94, "C7": 0.02, "N11": -1.44, "C12": 0.29, "Si16": 1.27}, "work_function_eV": {"clean": 4.79, "with_it": 3.48}, "d_band_centre_of_the_bonded_atoms_when_clean_eV": -1.15, "largest_move_of_a_slab_atom_Å": 0.17, "wavenumbers_cm-1": "60 101 112 118 147 166 188 213 233 242 294 307 340 375 393 411 468 519 559 609 717 785 938 1000 1011 1077 1098 1103 1106 1137 1251 1354 1379 1392 1408 1418 1433 1438 1454 1460 1569 2055 2919 2934 2953 2986 2997 3008 3020 3032 3085", "poses_and_their_eV_above_it_on_the_structures_mesh": [["N to 1 Co; N to 1 Si; Si to 2 Co and 2 Si", 0.0], ["N to 1 Co and 1 Si; C to 1 Co; Si to 2 Co and 3 Si", 0.03], ["N to 1 Co and 1 Si; C to 1 Co; Si to 2 Co and 3 Si; H to 1 Co", 0.13], ["N to 1 Co; Si to 2 Co and 3 Si; H to 1 Co", 0.28]], "structure_Å": "C1 0.00 0.00 2.70; H2 -0.16 0.79 1.96; H3 0.79 0.33 3.39; H4 -0.94 -0.14 3.26; N5 0.38 -1.24 2.00; C6 0.80 -2.24 2.72; C7 0.84 -2.27 4.22; H8 0.15 -3.04 4.60; H9 1.85 -2.52 4.58; H10 0.54 -1.31 4.65; N11 1.35 -3.36 2.04; C12 1.29 -4.64 2.78; H13 1.73 -5.41 2.13; H14 1.87 -4.61 3.71; H15 0.24 -4.91 2.98; Si16 3.19 -2.90 1.36; H17 3.73 -2.18 2.57; Co(s) 0.25 -1.30 0.05; Si(s) 1.14 -3.46 0.07; Co(s) 2.78 -1.96 -0.73; Si(s) 5.01 -2.85 -0.69; Co(s) 3.52 -4.45 -0.08"}, "run_times": ["a search for a fragment's poses with the learned potential PET-MAD (113 atoms): 910 s on 16 vCPUs (AMD EPYC).", "relaxations with a learned potential, and not DFT (113 atoms): 29 s on one shared H100.", "rev-vdW-DF2 relaxation of a slab, 6 runs (96 to 113 atoms): 26 to 300 s each on 16 vCPUs (AMD EPYC, Intel Xeon).", "rev-vdW-DF2 single point on a slab, with a search for lower electronic states, 4 runs (96 to 113 atoms): 18 to 1,962 s each on 16 vCPUs (AMD EPYC, Intel Xeon).", "r²SCAN+rVV10 single point on a slab, with a search for lower electronic states, 2 runs (96 to 113 atoms): 173 to 204 s each on 16 vCPUs (AMD EPYC).", "optB88-vdW single point on a slab, with a search for lower electronic states, 2 runs (96 to 113 atoms): 42 to 350 s each on 16 vCPUs (AMD EPYC, Intel Xeon).", "RPBE single point on a slab, with a search for lower electronic states, 2 runs (96 to 113 atoms): 36 to 61 s each on 16 vCPUs (AMD EPYC, Intel Xeon).", "rev-vdW-DF2 force constants of an adsorbate by finite differences in the DFT code, 3 runs (113 atoms): 1,292 to 2,709 s each on 16 vCPUs (Intel Xeon)."]}